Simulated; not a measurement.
{"material": "amorphous Hf₀.₉Ti₀.₁O₂ on SiGe₃", "family": "amorphous insulators on silicon, germanium and other cubic channels", "design": {"channel": "SiGe3", "host": "Hf", "guest": "Ti", "share": 0.1, "nitrogen": 0}, "what": "band alignment of amorphous Hf₀.₉Ti₀.₁O₂ and SiGe₃(001), as the mean of 10 stacks", "method": "A stack is periodic, with two abrupt interfaces on SiGe₃(001), and has no native oxide, interlayer, hydrogen or fixed charge. The insulator has just enough extra anions to take the electrons of the faces' cut bonds. The channel is an unstrained, ordered cell of eight atoms, and not a random alloy. The insulator was melted and quenched between the faces by the learned potential PET-MAD, with every mass set to 25 u, under restraints that keep the channel whole, its back bonds free of anions, the anions apart and the film unpolarised. Then r²SCAN relaxed it for up to about eight steps at one k-point, with the channel's inner planes held, and lined up the two sides by the potentials at their atoms. The insulator's edges are medians over 6 cells of the glass alone, which PET-MAD quenched and r²SCAN relaxed. They are from PBE0 with 1/ε∞ of exact exchange, in one snapshot of PET-MAD's zero-point and 300 K vibrations. The channel's edges are HSE06's at r²SCAN's lattice, with the valence edge raised as spin–orbit coupling raises r²SCAN's. The code is our DFT code, but for the channel's lattice and spin–orbit shift and the glass's ε∞, which are VASP's. The optical permittivity is from r²SCAN in VASP.", "check_against_measurements": {"summary": "This method failed its check, against internal photoemission from one group on 12 channels and photoemission from seven groups on silicon. Between channels, a change in the insulator's conduction edge over the channel's valence edge was 0.68 eV off (root mean square), where 0.5 was allowed and predicting no change gives 0.70. A change of insulator was 0.69 eV off for electrons, against 0.64, and 0.87 for holes, against 0.92. Without silica, both were about twice as far off as predicting no change. Against internal photoemission, the conduction edges of insulators other than silica lay 0.5 eV too low on silicon, on average, and 0.5 eV too high on germanium. Barriers for holes were 0.7 eV too high on average, and Al₂O₃'s and HfO₂'s on silicon 0.9 to 2.3 eV too high. Nine of the alloy channels weren't compared, SiGe among them. The channel's gap, which the barrier for electrons subtracts, is unchecked, as are the density, the permittivity and the bonds.", "properties": {}}, "caveats": ["The potential feels no long-range field, and it sets where the ions near the interface end up, and so the interface's dipole. Melting eight pairs again in r²SCAN moved their mean barriers by up to 0.7 eV, and the standard errors leave that out.", "A stack has a gap if r²SCAN gives it over 0.3 eV at its one k-point. The others are averaged in, and the mean is unsound if they are the majority.", "By our own rule, a cell is partly crystallised if its cations' strongest Bragg peak is over half a perfect crystal's. Glassy ones have 0.15 to 0.4 of it, and some lie between.", "The hybrid's gaps of these glasses can miss those of real films by about 2 eV either way. Silica's is 9.9 eV against a measured 8.9 (Afanas'ev and Stesmans, 2000)."], "percent_of_stacks_with_a_gap": 100.0, "channel_gap_ev": 0.817, "values": {"electron_barrier_ev": 2.162, "hole_barrier_ev": 2.843, "insulator_gap_ev": 5.822, "density_g_cm3": 8.658, "optical_permittivity": 4.245}, "standard_errors_of_sampling": {"electron_barrier_ev": 0.164, "hole_barrier_ev": 0.123, "insulator_gap_ev": 0.109, "density_g_cm3": 0.12, "optical_permittivity": 0.05}, "standard_deviation_between_stacks_ev": 0.379, "with_the_glass_edges_from": {"r2scan": {"electron_barrier_ev": 1.194, "hole_barrier_ev": 2.018}, "hse06": {"electron_barrier_ev": 1.769, "hole_barrier_ev": 2.711}, "dielectric_dependent_pbe0_at_rest": {"electron_barrier_ev": 2.109, "hole_barrier_ev": 3.019}}, "partly_crystallised_but_counted_with_the_rest": {"stacks": "0 of 10", "cells_of_the_glass": "0 of 6"}, "definitions": "The barrier for holes is the channel's valence edge less the insulator's, and that for electrons is the insulator's conduction edge less the channel's. By our own rule, the glass's valence edge passes over one filled level for every 20 anions, which in oxides usually puts it 0.2 to 0.7 eV under the highest, and with nitrogen can put it further. Its conduction edge passes over up to as many empty levels that are spread over fewer than ten atoms.", "run_times": ["r²SCAN and HSE06 on the channel's crystal in our DFT code (8 atoms): 227 s on 16 vCPUs (AMD EPYC).", "melt, quench and vibrations of the glass with PET-MAD, 6 runs (99 atoms): 1,401 to 1,451 s each on 4 vCPUs (AMD EPYC).", "r²SCAN relaxation of the glass in our DFT code, 6 runs (99 atoms): 182 to 562 s each on 16 vCPUs (AMD EPYC).", "levels of the glass in our DFT code, once with HSE06 and twice with dielectric-dependent PBE0, 6 runs (99 atoms): 435 to 839 s each on 16 vCPUs (AMD EPYC, Intel Xeon).", "melt and quench of the insulator on the channel with PET-MAD, 10 runs (224 atoms): 720 to 3,553 s each on 16 vCPUs (AMD EPYC, Intel Xeon).", "r²SCAN relaxation of the stack in our DFT code, 10 runs (224 atoms): 289 to 1,115 s each on 16 vCPUs (AMD EPYC, Intel Xeon)."]}